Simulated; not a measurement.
{"formula": "Li3TbHo2Se6", "space_group": "C2/m", "property": "Bader charges", "method": {"name": "r²SCAN, with Bader's analysis of the density", "program": "our DFT code", "known_error": "In our tests on ten compounds of lanthanides with 4f in the core, our DFT code's charge on the lanthanide was 0.03 to 0.08 e higher than VASP's, and no other element's differed by more."}, "notes": ["A Bader charge is not an oxidation state: in a salt it's usually smaller, and in an alloy it also counts how the atoms share the space.", "Our own script averages the atoms' charges, and gives any maximum of the density on a bond between two like atoms of a non-metal or metalloid to those atoms.", "The remaining notes are on the crystal's structure and ground state.", "Tb and Ho are calculated as trivalent, with their 4f electrons held in the core, so those moments and levels are left out. Their PAW files are pslibrary's, regenerated with an added f projector that was set by agreement with VASP.", "The gap in r²SCAN is typically 20 to 30% too narrow, by our tests."], "values": {"mean_charges_e": {"Li": 0.91, "Tb": 1.88, "Ho": 1.89, "Se": -1.4}, "mean_basin_volumes_Å3": {"Li": 4.1, "Tb": 16.6, "Ho": 15.7, "Se": 36.0}}, "structure": {"cell": {"a": 7.011, "b": 12.145, "c": 6.895, "beta": 109.82}, "sites": [["Li", "2a", 0, 0, 0], ["Li", "4g", 0, 0.3328, 0], ["Tb", "2d", 0, 0.5, 0.5], ["Ho", "4h", 0, 0.1666, 0.5], ["Se", "4i", 0.2481, 0, 0.7513], ["Se", "8j", 0.2485, 0.1679, 0.2492]], "relaxed_in": "r²SCAN", "starting_structure": "a calculated one from the Alexandria database"}, "ground_state": {"method": "r²SCAN", "program": "our DFT code", "energy_above_hull_meV_per_atom": 0, "magnetic_order_without_4f_moments": "none"}, "run_times": {"this_property": ["Our DFT code, r²SCAN single point with Bader charges (12 atoms, 135 k-points): 14 s on 4 vCPUs (AMD EPYC)."]}}